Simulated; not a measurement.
{"formula": "Ag2V3SbS6", "space_group": "Amm2", "property": "Bader charges", "method": {"name": "r²SCAN, with Bader's analysis of the density", "program": "our DFT code", "known_error": "In our tests on over 100 crystals, our DFT code's and VASP's mean charges of an element differed by 0.01 e in the median, and by about 0.3 e at most, in perchlorates, where our DFT code's match a calculation with all the electrons."}, "notes": ["A Bader charge is not an oxidation state: in a salt it's usually smaller, and in an alloy it also counts how the atoms share the space.", "Our own script averages the atoms' charges, and gives any maximum of the density on a bond between two like atoms of a non-metal or metalloid to those atoms.", "Electrons between the atoms, as in an electride, count as an atom's unless the density has a maximum there.", "The values leave out spin–orbit coupling.", "The remaining notes are on the crystal's structure and ground state.", "Without a U, r²SCAN can turn an insulating sulfide or selenide with moments into a metal, as r²SCAN did GaV₄S₈ in our tests, though most such metals had no gap in HSE06 either."], "caution": "The crystal's structure or ground state is in some doubt; see the notes after the results.", "structure": {"cell": {"a": 8.123, "b": 9.507, "c": 5.522}, "sites": [["Ag", "4d", 0, 0.1731, 0], ["V", "2b", 0.5, 0, 0.1184], ["V", "4e", 0.5, 0.1697, 0.6291], ["Sb", "2a", 0, 0, 0.4547], ["S", "4c", 0.3274, 0, 0.4576], ["S", "8f", 0.3189, 0.1669, 0.9601]], "relaxed_in": "r²SCAN", "starting_structure": "a calculated one, made by putting other elements into a structure from the Materials Project or the Crystallography Open Database and relaxing it with the learned potential PET-OMat"}, "values": {"mean_charges_e": {"Ag": 0.26, "V": 1.44, "Sb": 0.31, "S": -0.86}, "mean_basin_volumes_Å3": {"Ag": 20.6, "V": 8.9, "Sb": 27.3, "S": 19.6}}, "ground_state": {"method": "r²SCAN", "program": "our DFT code", "energy_above_hull_meV_per_atom": 57, "magnetic_order": "antiferromagnetic", "kind_of_order_is_decided_in_this_method": false}, "notes_on_the_results": {"notes": ["The remaining notes are on the crystal's structure and ground state.", "The crystal's relaxation began in space group P-62m with 12 atoms in the primitive cell, and didn't keep that symmetry.", "The magnetic order is undecided, since the lowest states are too close to rank with confidence. DFT often gives a metal weak moments that the real one lacks, so this one's may not be real."]}, "run_times": {"this_property": ["Our DFT code, r²SCAN single point with Bader charges (24 atoms, 300 k-points, spin-polarised): 6.4 min on 16 vCPUs (AMD EPYC)."]}}